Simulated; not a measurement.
{"formula": "As4Se2S3", "space_group": "C2/c", "property": "band gap", "method": {"name": "HSE06, without phonons or spin–orbit coupling, but for the values that name the coupling", "program": "dft", "known_error": "In our tests on 150 semiconductors to which it gave 1 to 4 eV, HSE06 missed the measured gap by 0.3 eV on average, and was up to about 1 eV too narrow in ionic ones."}, "notes": ["HSE06's band edges were sought on its k-mesh, at points where the ground state's bands lie at or near their edges, and where its own levels pointed to a narrower gap. So a place that symmetry doesn't fix is usually taken from those bands, and is only rough.", "Coordinates of k are in the reciprocal axes of the conventional cell."], "structure": {"cell": {"a": 9.996, "b": 11.161, "c": 8.758, "beta": 109.2}, "sites": [["As", "8f", 0.1029, 0.0693, 0.1504], ["As", "8f", 0.1064, 0.4435, 0.4834], ["Se", "8f", 0.1782, 0.3725, 0.9019], ["S", "4e", 0, 0.3389, 0.25], ["S", "8f", 0.0788, 0.1266, 0.5742]], "relaxed_in": "r²SCAN+rVV10", "starting_structure": "a calculated one from the Alexandria database"}, "values": {"band_gap_eV": 1.37, "gap_type": "indirect", "valence_top_at": "zone-boundary point k = (0, 1, 0)", "conduction_bottom_at": "near k = (0.13, 0.53, −0.33)", "least_direct_gap_eV": 1.56, "least_direct_gap_at": "zone-boundary point k = (0, 1, 0)", "band_gap_with_spin_orbit_eV": 1.37}, "ground_state": {"method": "r²SCAN+rVV10", "program": "dft", "energy_above_hull_meV_per_atom": 93, "band_gap_eV": 0.88, "magnetic_order": "none"}, "notes_on_the_results": {"notes": ["Spin–orbit coupling doesn't change the gap in r²SCAN on this structure, and so is taken not to change HSE06's."]}, "run_times": {"this_property": ["HSE06 single point with band energies (18 atoms, 45 k-points, bands at 9 k-points): 34 s on 32 vCPUs (AMD EPYC).", "r²SCAN single point, 2 runs (18 atoms): 17 s (3×3×3 k-mesh) and 18 s (100 k-points) on 4 vCPUs.", "r²SCAN single point with band energies, 3 runs (18 atoms, 45 k-points): from 48 s (bands at 59 k-points) to 86 s (bands at 107 k-points) on 4 vCPUs, summing to 3.1 min.", "r²SCAN+SOC single point with band energies (18 atoms, 45 k-points, with a search for the band edges over many further k-points): 65 s on 16 vCPUs (AMD EPYC).", "Together these used 50 vCPU-minutes.", "Of these, the runs added for a study of the band edges with spin–orbit coupling (methods run: r²SCAN, r²SCAN+SOC) used 32 vCPU-minutes.", "A calculation may also rest on runs that weren't added for it."]}}